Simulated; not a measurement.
{"formula": "WAl4", "space_group": "Cm", "property": "relaxed structure and ground state", "method": {"name": "AM05", "program": "VASP 6.6.1", "in_general": "The crystal is relaxed with density functional theory in VASP, a plane-wave PAW code, using AM05, a GGA functional, with spin. DFT starts from a learned potential's guess (PET-MAD or PET-OMat) where that lies near the starting structure, and from the starting structure too where the guess goes far. A few collinear magnetic orders are tried wherever a moment survives, and the relaxation keeps the starting symmetry unless such an order lowers it. All this is at 0 K, for perfectly ordered crystals, without zero-point energy, spin–orbit coupling, a Hubbard U or long-range dispersion forces. VASP gives the energies, forces and stresses, and our own optimiser moves the atoms and the cell, with the stress corrected for the finite cutoff."}, "structure": {"cell": {"a": 5.236, "b": 17.646, "c": 5.191, "beta": 99.87}, "sites": [["W", "2a", 0, 0, 0], ["W", "4b", 0.1643, 0.3637, 0.6664], ["Al", "2a", 0.4872, 0, 0.8409], ["Al", "2a", 0.8474, 0, 0.4804], ["Al", "4b", 0.1771, 0.1185, 0.7768], ["Al", "4b", 0.3019, 0.2338, 0.4156], ["Al", "4b", 0.3173, 0.3751, 0.1897], ["Al", "4b", 0.3375, 0.0771, 0.3034], ["Al", "4b", 0.4705, 0.2493, 0.9255]], "relaxed_in": "AM05", "starting_structure": "a calculated one from the Materials Project", "before_relaxation": {"space_group": "Cm", "cell": {"a": 5.238, "b": 17.684, "c": 5.199, "beta": 99.7}, "sites": [["W", "2a", 0, 0, 0], ["W", "4b", 0.1607, 0.3634, 0.6632], ["Al", "2a", 0.486, 0, 0.8409], ["Al", "2a", 0.8436, 0, 0.4792], ["Al", "4b", 0.1753, 0.1183, 0.7773], ["Al", "4b", 0.2987, 0.2342, 0.4128], ["Al", "4b", 0.3148, 0.3754, 0.1868], ["Al", "4b", 0.3345, 0.077, 0.3039], ["Al", "4b", 0.4672, 0.2497, 0.9216]]}}, "values": {"volume_Å3_per_atom": 15.75, "density_g_per_cm3": 6.15, "formation_energy_eV_per_atom": -0.125, "band_gap_eV": 0.0, "magnetic_order": "none"}, "notes_on_the_results": {"notes": ["Relaxed WAl₄: space group Cm, 15 atoms in the primitive cell, 15.75 Å³ per atom, 6.15 g/cm³", "Neighbours: W1 has 10 Al at 2.55 to 2.81 Å and 2 W at 3.29 Å. W2 has 11 Al at 2.54 to 2.82 Å and 1 W at 3.29 Å. Al1 and Al2 have 9 Al at 2.63 to 3.18 Å and 4 W at 2.67 to 2.82 Å. Al3 has 9 Al at 2.63 to 3.30 Å and 3 W (1 at 2.63, 1 at 2.67 and 1 at 2.73 Å). Al4 has 9 Al at 2.66 to 3.24 Å and 2 W at 2.72 and 2.79 Å. Al5 has 3 W (1 at 2.66, 1 at 2.70 and 1 at 2.74 Å) and 10 Al at 2.66 to 3.30 Å. Al6 has 2 W at 2.54 and 2.55 Å and 10 Al at 2.72 to 3.18 Å [distorted icosahedron]. Al7 has 9 Al at 2.62 to 3.02 Å and 2 W at 2.70 and 2.78 Å.", "Formation energy: −0.125 eV per atom, from bcc W (space group Im-3m) and fcc Al (space group Fm-3m).", "Magnetism: no moments survive from a start with parallel spins.", "Band gap (AM05): none, so it is a metal. The density of states at the Fermi level, averaged over about 0.1 eV, is 0.37 per eV per atom."]}, "run_times": {"this_calculation": ["VASP, AM05 single point, 2 runs (15 atoms): 35 s (20 k-points, spin-polarised, light settings) and 53 s (224 k-points) on 32 vCPUs (AMD EPYC).", "The learned potential PET-OMat, finite-difference Hessian to precondition DFT's relaxation (15 atoms): 15 s on 4 vCPUs (AMD EPYC).", "VASP, AM05 relaxation (15 atoms, 108 k-points, 6 steps): 2.9 min on 32 vCPUs (AMD EPYC).", "VASP, AM05 single point with band energies (15 atoms, 224 k-points, bands at 172 k-points): 3.2 min on 32 vCPUs (Intel Xeon).", "Together these used 4.1 vCPU-hours."]}}